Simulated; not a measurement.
{"material": "amorphous Al₀.₆Y₀.₄O₁.₅ on GaN", "family": "amorphous insulators on GaN and silicon carbide", "design": {"channel": "GaN", "host": "Al", "guest": "Y", "share": 0.4, "nitrogen": 0}, "what": "one periodic stack of amorphous Al₀.₆Y₀.₄O₁.₅ and GaN(0001), with two interfaces", "formula": "Al29Ga120Y19H18N120O81", "method": "Quenched from the melt with the learned potential PET-MAD, and partly relaxed in r²SCAN with the channel's inner planes held. The barriers use this stack's line-up, HSE06 edges for the channel, and dielectric-dependent PBE0 edges for the vibrating glass. The channel is two mirrored halves, whose backs are capped with hydrogen and face each other across a gap.", "check_against_measurements": {"summary": "Barriers for holes were compared with 18 photoemission values from three groups, mostly of simple oxides on GaN. A change of insulator within one group's values was 0.63 eV off, against 1.03 eV for predicting no change, but among the metal oxides alone it was hardly better than predicting no change. Barriers for electrons failed the same check (1.6 eV off, no better than no change), and oxynitrides, the interface's own dipole and the other properties are unchecked.", "properties": {"barrier for holes": {"bar": "missed, with an error in a change of 0.63 eV, where 0.5 was allowed and predicting no change gives 1.03", "least_change_taken_as_resolved": "0.65 eV"}}, "failed": {"barrier for electrons": "an error in a change of 1.63 eV, against a bar of 0.50 and 1.60 for predicting no change"}}, "known_limit": "Against 12 measured cases on GaN and SiC, ten of this method's conduction edges were within about 0.8 eV, as often high as low. MgO's was about 3 eV too low, and that of an oxide of Al and Ti 1.5 eV too high. So a change in the barrier for electrons between insulators was no better than predicting none.", "caveats": ["By our own rule, a cell is partly crystallised if its cations' strongest Bragg peak is over half a perfect crystal's. Glassy ones have 0.15 to 0.4 of it, and some lie between.", "The hybrid's gaps of these glasses can miss those of real films by about 2 eV either way. Silica's is 9.9 eV against a measured 8.9 (Afanas'ev and Stesmans, 2000), and MgO's barriers on GaN are 2.3 eV for holes and 0.1 for electrons, against a measured 1.2 and 2.8 (Supardan and colleagues, 2019)."], "against_photoemission": "This very pair wasn't compared. In the check's Al₂O₃ on GaN, the insulator's conduction edge over the channel's valence edge is 0.13 eV above the median of 3 series of measurements (whose values span 0.8 eV), and the barrier for holes is within 0.1 eV of the median of 2 series of measurements (whose values span 0.8 eV). In the check's Al₀.₆₄Ti₀.₃₆O₁.₆₈ on GaN, the insulator's conduction edge over the channel's valence edge is 1.55 eV above one group's measured value, and the barrier for holes is 0.66 eV above one group's measured value. This design may miss by another amount.", "quench_ps": 13.8, "partly_crystallised": false, "strongest_bragg_peak_of_the_cations": 0.168, "barriers_ev": {"electrons": 1.818, "holes": 1.662}, "r2scan_gap_at_one_k_point_ev": 2.415, "largest_force_left_ev_angstrom": 0.243, "structure_from_learned_potential": {"lattice_angstrom": [[9.567, 5.524, 0.0], [-9.567, 5.524, 0.0], [0.0, 0.0, 46.578]], "sites_fractional": [["Ga", 0.0086, 0.5029, 0.6046], ["Ga", 0.1681, 0.8332, 0.6028], ["Ga", 0.0042, 0.0086, 0.6025], ["Ga", 0.1674, 0.3357, 0.6012], ["Ga", 0.3439, 0.6747, 0.6027], ["Ga", 0.3308, 0.1631, 0.6038], ["Ga", 0.506, 0.4993, 0.5994], ["Ga", 0.6754, 0.8393, 0.6022], ["Ga", 0.5027, 0.0001, 0.6008], ["Ga", 0.671, 0.3378, 0.5998], ["Ga", 0.8382, 0.673, 0.6026], ["Ga", 0.8329, 0.1696, 0.603], ["N", 0.1726, 0.667, 0.5893], ["N", 0.3346, 0.9992, 0.5887], ["N", 0.1707, 0.1711, 0.5882], ["N", 0.338, 0.5034, 0.589], ["N", 0.5079, 0.8367, 0.5876], ["N", 0.4989, 0.3279, 0.5878], ["N", 0.6716, 0.6708, 0.5881], ["N", 0.8377, 0.0071, 0.5884], ["N", 0.6682, 0.1691, 0.5882], ["N", 0.843, 0.5072, 0.5894], ["N", 0.0033, 0.839, 0.5893], ["N", 0.9996, 0.3356, 0.5887], ["Ga", 0.1673, 0.6663, 0.5471], ["Ga", 0.3333, 0.0, 0.5469], ["Ga", 0.1674, 0.167, 0.5466], ["Ga", 0.3336, 0.5007, 0.5467], ["Ga", 0.5009, 0.8333, 0.5462], ["Ga", 0.4988, 0.3313, 0.5462], ["Ga", 0.6678, 0.668, 0.5463], ["Ga", 0.834, 0.0012, 0.5466], ["Ga", 0.6671, 0.1665, 0.5463], ["Ga", 0.8359, 0.5018, 0.5469], ["Ga", 0.0006, 0.8343, 0.547], ["Ga", 0.9995, 0.3338, 0.5469], ["N", 0.0, 0.5, 0.5329], ["N", 0.1667, 0.8333, 0.5329], ["N", 0.0, 0.0, 0.5329], ["N", 0.1667, 0.3333, 0.5329], ["N", 0.3333, 0.6667, 0.5329], ["N", 0.3333, 0.1667, 0.5329], ["N", 0.5, 0.5, 0.5329], ["N", 0.6667, 0.8333, 0.5329], ["N", 0.5, 0.0, 0.5329], ["N", 0.6667, 0.3333, 0.5329], ["N", 0.8333, 0.6667, 0.5329], ["N", 0.8333, 0.1667, 0.5329], ["Ga", 0.0, 0.5, 0.4909], ["Ga", 0.1667, 0.8333, 0.4909], ["Ga", 0.0, 0.0, 0.4909], ["Ga", 0.1667, 0.3333, 0.4909], ["Ga", 0.3333, 0.6667, 0.4909], ["Ga", 0.3333, 0.1667, 0.4909], ["Ga", 0.5, 0.5, 0.4909], ["Ga", 0.6667, 0.8333, 0.4909], ["Ga", 0.5, 0.0, 0.4909], ["Ga", 0.6667, 0.3333, 0.4909], ["Ga", 0.8333, 0.6667, 0.4909], ["Ga", 0.8333, 0.1667, 0.4909], ["N", 0.1667, 0.6667, 0.4771], ["N", 0.3333, 1.0, 0.4771], ["N", 0.1667, 0.1667, 0.4771], ["N", 0.3333, 0.5, 0.4771], ["N", 0.5, 0.8333, 0.4771], ["N", 0.5, 0.3333, 0.4771], ["N", 0.6667, 0.6667, 0.4771], ["N", 0.8333, 1.0, 0.4771], ["N", 0.6667, 0.1667, 0.4771], ["N", 0.8333, 0.5, 0.4771], ["N", 0.0, 0.8333, 0.4771], ["N", 1.0, 0.3333, 0.4771], ["Ga", 0.1667, 0.6667, 0.4351], ["Ga", 0.3333, 1.0, 0.4351], ["Ga", 0.1667, 0.1667, 0.4351], ["Ga", 0.3333, 0.5, 0.4351], ["Ga", 0.5, 0.8333, 0.4351], ["Ga", 0.5, 0.3333, 0.4351], ["Ga", 0.6667, 0.6667, 0.4351], ["Ga", 0.8333, 1.0, 0.4351], ["Ga", 0.6667, 0.1667, 0.4351], ["Ga", 0.8333, 0.5, 0.4351], ["Ga", 0.0, 0.8333, 0.4351], ["Ga", 1.0, 0.3333, 0.4351], ["N", 0.0, 0.5, 0.4214], ["N", 0.1667, 0.8333, 0.4214], ["N", 0.0, 0.0, 0.4214], ["N", 0.1667, 0.3333, 0.4214], ["N", 0.3333, 0.6667, 0.4214], ["N", 0.3333, 0.1667, 0.4214], ["N", 0.5, 0.5, 0.4214], ["N", 0.6667, 0.8333, 0.4214], ["N", 0.5, 0.0, 0.4214], ["N", 0.6667, 0.3333, 0.4214], ["N", 0.8333, 0.6667, 0.4214], ["N", 0.8333, 0.1667, 0.4214], ["Ga", 0.0, 0.5, 0.3793], ["Ga", 0.1667, 0.8333, 0.3793], ["Ga", 0.0, 0.0, 0.3793], ["Ga", 0.1667, 0.3333, 0.3793], ["Ga", 0.3333, 0.6667, 0.3793], ["Ga", 0.3333, 0.1667, 0.3793], ["Ga", 0.5, 0.5, 0.3793], ["Ga", 0.6667, 0.8333, 0.3793], ["Ga", 0.5, 0.0, 0.3793], ["Ga", 0.6667, 0.3333, 0.3793], ["Ga", 0.8333, 0.6667, 0.3793], ["Ga", 0.8333, 0.1667, 0.3793], ["N", 0.1667, 0.6667, 0.3656], ["N", 0.3333, 1.0, 0.3656], ["N", 0.1667, 0.1667, 0.3656], ["N", 0.3333, 0.5, 0.3656], ["N", 0.5, 0.8333, 0.3656], ["N", 0.5, 0.3333, 0.3656], ["N", 0.6667, 0.6667, 0.3656], ["N", 0.8333, 1.0, 0.3656], ["N", 0.6667, 0.1667, 0.3656], ["N", 0.8333, 0.5, 0.3656], ["N", 0.0, 0.8333, 0.3656], ["N", 1.0, 0.3333, 0.3656], ["H", 0.3333, 1.0, 0.3437], ["H", 0.1667, 0.1667, 0.3437], ["H", 0.3333, 0.5, 0.3437], ["H", 0.5, 0.8333, 0.3437], ["H", 0.6667, 0.6667, 0.3437], ["H", 0.6667, 0.1667, 0.3437], ["H", 0.8333, 0.5, 0.3437], ["H", 0.0, 0.8333, 0.3437], ["H", 1.0, 0.3333, 0.3437], ["Ga", 0.0011, 0.5052, 0.9986], ["Ga", 0.1658, 0.8353, 0.0044], ["Ga", 0.0054, 0.006, 0.0011], ["Ga", 0.1689, 0.334, 0.0032], ["Ga", 0.3338, 0.6598, 0.0017], ["Ga", 0.3361, 0.1701, 0.9984], ["Ga", 0.5073, 0.4987, 0.999], ["Ga", 0.6737, 0.843, 1.0], ["Ga", 0.4929, 0.9907, 0.996], ["Ga", 0.6666, 0.3293, 0.9985], ["Ga", 0.8362, 0.6701, 0.999], ["Ga", 0.8419, 0.1732, 0.0], ["N", 0.1684, 0.6672, 0.0147], ["N", 0.3368, 0.0038, 0.013], ["N", 0.1717, 0.1686, 0.0147], ["N", 0.3417, 0.4994, 0.0143], ["N", 0.5006, 0.8317, 0.0128], ["N", 0.5034, 0.3325, 0.0137], ["N", 0.6699, 0.6717, 0.0124], ["N", 0.8392, 0.005, 0.0145], ["N", 0.6637, 0.1592, 0.0115], ["N", 0.8327, 0.5006, 0.0121], ["N", 0.9985, 0.8351, 0.015], ["N", 0.0034, 0.3415, 0.0146], ["Ga", 0.1663, 0.6655, 0.0563], ["Ga", 0.3355, 0.0021, 0.0554], ["Ga", 0.1678, 0.1665, 0.0562], ["Ga", 0.3354, 0.5002, 0.0561], ["Ga", 0.5005, 0.834, 0.0553], ["Ga", 0.5004, 0.3332, 0.0553], ["Ga", 0.667, 0.6673, 0.055], ["Ga", 0.8342, 0.0008, 0.056], ["Ga", 0.6657, 0.1651, 0.0544], ["Ga", 0.8333, 0.4999, 0.0549], ["Ga", 0.9988, 0.8333, 0.0564], ["Ga", 0.9999, 0.3346, 0.056], ["N", 0.0, 0.5, 0.0695], ["N", 0.1667, 0.8333, 0.0695], ["N", 0.0, 0.0, 0.0695], ["N", 0.1667, 0.3333, 0.0695], ["N", 0.3333, 0.6667, 0.0695], ["N", 0.3333, 0.1667, 0.0695], ["N", 0.5, 0.5, 0.0695], ["N", 0.6667, 0.8333, 0.0695], ["N", 0.5, 0.0, 0.0695], ["N", 0.6667, 0.3333, 0.0695], ["N", 0.8333, 0.6667, 0.0695], ["N", 0.8333, 0.1667, 0.0695], ["Ga", 0.0, 0.5, 0.1115], ["Ga", 0.1667, 0.8333, 0.1115], ["Ga", 0.0, 0.0, 0.1115], ["Ga", 0.1667, 0.3333, 0.1115], ["Ga", 0.3333, 0.6667, 0.1115], ["Ga", 0.3333, 0.1667, 0.1115], ["Ga", 0.5, 0.5, 0.1115], ["Ga", 0.6667, 0.8333, 0.1115], ["Ga", 0.5, 0.0, 0.1115], ["Ga", 0.6667, 0.3333, 0.1115], ["Ga", 0.8333, 0.6667, 0.1115], ["Ga", 0.8333, 0.1667, 0.1115], ["N", 0.1667, 0.6667, 0.1253], ["N", 0.3333, 1.0, 0.1253], ["N", 0.1667, 0.1667, 0.1253], ["N", 0.3333, 0.5, 0.1253], ["N", 0.5, 0.8333, 0.1253], ["N", 0.5, 0.3333, 0.1253], ["N", 0.6667, 0.6667, 0.1253], ["N", 0.8333, 1.0, 0.1253], ["N", 0.6667, 0.1667, 0.1253], ["N", 0.8333, 0.5, 0.1253], ["N", 0.0, 0.8333, 0.1253], ["N", 1.0, 0.3333, 0.1253], ["Ga", 0.1667, 0.6667, 0.1673], ["Ga", 0.3333, 1.0, 0.1673], ["Ga", 0.1667, 0.1667, 0.1673], ["Ga", 0.3333, 0.5, 0.1673], ["Ga", 0.5, 0.8333, 0.1673], ["Ga", 0.5, 0.3333, 0.1673], ["Ga", 0.6667, 0.6667, 0.1673], ["Ga", 0.8333, 1.0, 0.1673], ["Ga", 0.6667, 0.1667, 0.1673], ["Ga", 0.8333, 0.5, 0.1673], ["Ga", 0.0, 0.8333, 0.1673], ["Ga", 1.0, 0.3333, 0.1673], ["N", 0.0, 0.5, 0.181], ["N", 0.1667, 0.8333, 0.181], ["N", 0.0, 0.0, 0.181], ["N", 0.1667, 0.3333, 0.181], ["N", 0.3333, 0.6667, 0.181], ["N", 0.3333, 0.1667, 0.181], ["N", 0.5, 0.5, 0.181], ["N", 0.6667, 0.8333, 0.181], ["N", 0.5, 0.0, 0.181], ["N", 0.6667, 0.3333, 0.181], ["N", 0.8333, 0.6667, 0.181], ["N", 0.8333, 0.1667, 0.181], ["Ga", 0.0, 0.5, 0.223], ["Ga", 0.1667, 0.8333, 0.223], ["Ga", 0.0, 0.0, 0.223], ["Ga", 0.1667, 0.3333, 0.223], ["Ga", 0.3333, 0.6667, 0.223], ["Ga", 0.3333, 0.1667, 0.223], ["Ga", 0.5, 0.5, 0.223], ["Ga", 0.6667, 0.8333, 0.223], ["Ga", 0.5, 0.0, 0.223], ["Ga", 0.6667, 0.3333, 0.223], ["Ga", 0.8333, 0.6667, 0.223], ["Ga", 0.8333, 0.1667, 0.223], ["N", 0.1667, 0.6667, 0.2368], ["N", 0.3333, 1.0, 0.2368], ["N", 0.1667, 0.1667, 0.2368], ["N", 0.3333, 0.5, 0.2368], ["N", 0.5, 0.8333, 0.2368], ["N", 0.5, 0.3333, 0.2368], ["N", 0.6667, 0.6667, 0.2368], ["N", 0.8333, 1.0, 0.2368], ["N", 0.6667, 0.1667, 0.2368], ["N", 0.8333, 0.5, 0.2368], ["N", 0.0, 0.8333, 0.2368], ["N", 1.0, 0.3333, 0.2368], ["H", 0.3333, 1.0, 0.2587], ["H", 0.1667, 0.1667, 0.2587], ["H", 0.3333, 0.5, 0.2587], ["H", 0.5, 0.8333, 0.2587], ["H", 0.6667, 0.6667, 0.2587], ["H", 0.6667, 0.1667, 0.2587], ["H", 0.8333, 0.5, 0.2587], ["H", 0.0, 0.8333, 0.2587], ["H", 1.0, 0.3333, 0.2587], ["O", 0.8407, 0.0762, 0.8449], ["O", 0.9791, 0.6357, 0.6922], ["Y", 0.6697, 0.6903, 0.9351], ["O", 0.1412, 0.4533, 0.7701], ["O", 0.5214, 0.4794, 0.6383], ["Al", 0.6858, 0.6223, 0.8619], ["Y", 0.1036, 0.6284, 0.777], ["O", 0.5136, 0.9876, 0.6403], ["O", 0.7625, 0.7909, 0.8455], ["Al", 0.1856, 0.3179, 0.7076], ["O", 0.6769, 0.4798, 0.6917], ["O", 0.6982, 0.8758, 0.9601], ["O", 0.689, 0.3628, 0.6396], ["Al", 0.7367, 0.1514, 0.8286], ["O", 0.295, 0.2785, 0.6843], ["O", 0.3125, 0.016, 0.7873], ["Al", 0.878, 0.4841, 0.8437], ["O", 0.1456, 0.8175, 0.9645], ["O", 0.5583, 0.1867, 0.7509], ["O", 0.0943, 0.0091, 0.8372], ["O", 0.5628, 0.2794, 0.91], ["O", 0.0399, 0.0113, 0.9618], ["Y", 0.3801, 0.5633, 0.8243], ["Al", 0.4474, 0.9151, 0.8452], ["Y", 0.0323, 0.355, 0.8136], ["Al", 0.1874, 0.1894, 0.8503], ["O", 0.5471, 0.4974, 0.96], ["Al", 0.7001, 0.2656, 0.9271], ["O", 0.1116, 0.157, 0.8849], ["O", 0.0346, 0.2269, 0.6868], ["O", 0.005, 0.7501, 0.7625], ["O", 0.8766, 0.1828, 0.9619], ["O", 0.8328, 0.4831, 0.743], ["Al", 0.2492, 0.0186, 0.8212], ["O", 0.5448, 0.7072, 0.797], ["O", 0.8617, 0.707, 0.9591], ["O", 0.2332, 0.2653, 0.7384], ["O", 0.2632, 0.7863, 0.7494], ["O", 0.8551, 0.3784, 0.9084], ["Al", 0.1056, 0.6656, 0.6656], ["O", 0.3747, 0.436, 0.7869], ["O", 0.2879, 0.6302, 0.9623], ["O", 0.0396, 0.5015, 0.6462], ["O", 0.8197, 0.2075, 0.7936], ["O", 0.5012, 0.539, 0.8592], ["Al", 0.1395, 0.4669, 0.9481], ["O", 0.8327, 0.0938, 0.7387], ["Al", 0.4932, 0.3323, 0.9401], ["Al", 0.1976, 0.7017, 0.8486], ["Al", 0.8342, 0.4813, 0.7049], ["O", 0.5973, 0.9559, 0.8251], ["O", 0.2716, 0.8792, 0.8369], ["Al", 0.7063, 0.2462, 0.6624], ["O", 0.8305, 0.2103, 0.6426], ["O", 0.0596, 0.1995, 0.7871], ["Y", 0.9323, 0.2363, 0.8888], ["O", 0.7689, 0.6796, 0.8956], ["Al", 0.5372, 0.5612, 0.7704], ["O", 0.0358, 0.8459, 0.9119], ["Al", 0.7849, 0.0366, 0.941], ["Al", 0.6253, 0.618, 0.7152], ["Al", 0.9989, 0.3206, 0.6603], ["Al", 0.1534, 0.127, 0.6642], ["Y", 0.663, 0.0982, 0.7209], ["O", 0.1327, 0.4094, 0.9121], ["O", 0.8738, 0.3197, 0.85], ["Al", 0.6101, 0.8418, 0.7703], ["O", 0.3294, 0.022, 0.7224], ["Y", 0.4411, 0.2598, 0.7183], ["O", 0.1923, 0.5992, 0.8191], ["Al", 0.6742, 0.5041, 0.6546], ["Y", 0.3675, 0.5025, 0.6627], ["Y", 0.9452, 0.9205, 0.8783], ["Y", 0.1118, 0.8357, 0.721], ["Al", 0.3927, 0.9896, 0.7573], ["O", 0.3439, 0.1876, 0.8409], ["O", 0.5406, 0.9062, 0.6924], ["O", 0.3443, 0.1964, 0.9589], ["O", 0.8161, 0.6681, 0.643], ["Y", 0.1739, 0.2019, 0.9322], ["O", 0.5647, 0.6636, 0.6851], ["O", 0.1568, 0.3409, 0.6405], ["O", 0.2882, 0.1171, 0.6422], ["O", 0.4327, 0.922, 0.9577], ["Y", 0.3576, 0.5269, 0.8944], ["O", 0.2337, 0.7382, 0.9147], ["Al", 0.2098, 0.336, 0.7693], ["O", 0.5276, 0.93, 0.755], ["O", 0.9989, 0.0271, 0.6417], ["Y", 0.703, 0.3467, 0.7828], ["O", 0.1957, 0.3533, 0.8427], ["O", 0.0285, 0.6147, 0.8639], ["O", 0.5139, 0.7218, 0.912], ["O", 0.6952, 0.5616, 0.7804], ["O", 0.1711, 0.3436, 0.9642], ["O", 0.8339, 0.3311, 0.6901], ["O", 0.0885, 0.9704, 0.6874], ["O", 0.7268, 0.4895, 0.8525], ["Y", 0.4795, 0.8997, 0.9094], ["Y", 0.5399, 0.2616, 0.8629], ["Al", 0.5422, 0.8522, 0.6566], ["O", 0.3931, 0.6957, 0.6419], ["Al", 0.8858, 0.1105, 0.7735], ["O", 0.2459, 0.7686, 0.6898], ["O", 0.5567, 0.1733, 0.6851], ["O", 0.5029, 0.0374, 0.8725], ["O", 0.6279, 0.2262, 0.824], ["O", 0.6819, 0.0954, 0.9215], ["Al", 0.8307, 0.6413, 0.7544], ["Al", 0.0222, 0.8562, 0.9487], ["Al", 0.7375, 0.9102, 0.8256], ["O", 0.1629, 0.8068, 0.6415], ["O", 0.6458, 0.3125, 0.9593], ["O", 0.5664, 0.7062, 0.7441], ["O", 0.9142, 0.4917, 0.8064], ["O", 0.0152, 0.5144, 0.958], ["O", 0.8077, 0.7211, 0.7226], ["O", 0.2611, 0.502, 0.7033], ["Al", 0.2663, 0.773, 0.9511], ["O", 0.3816, 0.3697, 0.9157], ["O", 0.5266, 0.4674, 0.7369], ["Y", 0.8612, 0.8513, 0.6706], ["O", 0.8763, 0.0256, 0.9112], ["Y", 0.3515, 0.9852, 0.67], ["Y", 0.3837, 0.7274, 0.719], ["Y", 0.9889, 0.6132, 0.9121], ["O", 0.6955, 0.8661, 0.642], ["O", 0.7772, 0.9389, 0.788], ["O", 0.3696, 0.7379, 0.8606]]}, "structure_after_r2scan": {"lattice_angstrom": [[9.567, 5.524, 0.0], [-9.567, 5.524, 0.0], [0.0, 0.0, 46.578]], "sites_fractional": [["Ga", 0.0041, 0.4994, 0.6042], ["Ga", 0.1655, 0.8301, 0.6031], ["Ga", 0.0009, 0.0033, 0.6031], ["Ga", 0.1589, 0.3313, 0.6019], ["Ga", 0.3417, 0.6726, 0.6035], ["Ga", 0.3303, 0.1587, 0.6042], ["Ga", 0.4988, 0.496, 0.5994], ["Ga", 0.6728, 0.8366, 0.6039], ["Ga", 0.5052, 0.0045, 0.6018], ["Ga", 0.6667, 0.333, 0.5987], ["Ga", 0.832, 0.6661, 0.6015], ["Ga", 0.8303, 0.1682, 0.6024], ["N", 0.1704, 0.6646, 0.5895], ["N", 0.3327, 0.9953, 0.5888], ["N", 0.1684, 0.1679, 0.5893], ["N", 0.3315, 0.5001, 0.5893], ["N", 0.5066, 0.8371, 0.5891], ["N", 0.4949, 0.3261, 0.5876], ["N", 0.6661, 0.6678, 0.5882], ["N", 0.8351, 0.0033, 0.5891], ["N", 0.6676, 0.1681, 0.5868], ["N", 0.8388, 0.5025, 0.5888], ["N", 0.9997, 0.8341, 0.5894], ["N", 0.9957, 0.3336, 0.588], ["Ga", 0.1672, 0.6661, 0.5474], ["Ga", 0.3334, 0.9995, 0.5471], ["Ga", 0.1673, 0.1669, 0.5472], ["Ga", 0.3323, 0.5002, 0.5469], ["Ga", 0.5011, 0.8339, 0.5471], ["Ga", 0.4982, 0.3311, 0.5461], ["Ga", 0.667, 0.6678, 0.5465], ["Ga", 0.8335, 0.0005, 0.5471], ["Ga", 0.6669, 0.1662, 0.5458], ["Ga", 0.8354, 0.501, 0.5466], ["Ga", 0.0004, 0.8339, 0.5471], ["Ga", 0.9991, 0.3336, 0.5466], ["N", 0.0, 0.5, 0.5329], ["N", 0.1667, 0.8333, 0.5329], ["N", 0.0, 0.0, 0.5329], ["N", 0.1667, 0.3333, 0.5329], ["N", 0.3333, 0.6667, 0.5329], ["N", 0.3333, 0.1667, 0.5329], ["N", 0.5, 0.5, 0.5329], ["N", 0.6667, 0.8333, 0.5329], ["N", 0.5, 0.0, 0.5329], ["N", 0.6667, 0.3333, 0.5329], ["N", 0.8333, 0.6667, 0.5329], ["N", 0.8333, 0.1667, 0.5329], ["Ga", 0.0, 0.5, 0.4909], ["Ga", 0.1667, 0.8333, 0.4909], ["Ga", 0.0, 0.0, 0.4909], ["Ga", 0.1667, 0.3333, 0.4909], ["Ga", 0.3333, 0.6667, 0.4909], ["Ga", 0.3333, 0.1667, 0.4909], ["Ga", 0.5, 0.5, 0.4909], ["Ga", 0.6667, 0.8333, 0.4909], ["Ga", 0.5, 0.0, 0.4909], ["Ga", 0.6667, 0.3333, 0.4909], ["Ga", 0.8333, 0.6667, 0.4909], ["Ga", 0.8333, 0.1667, 0.4909], ["N", 0.1667, 0.6667, 0.4771], ["N", 0.3333, 1.0, 0.4771], ["N", 0.1667, 0.1667, 0.4771], ["N", 0.3333, 0.5, 0.4771], ["N", 0.5, 0.8333, 0.4771], ["N", 0.5, 0.3333, 0.4771], ["N", 0.6667, 0.6667, 0.4771], ["N", 0.8333, 1.0, 0.4771], ["N", 0.6667, 0.1667, 0.4771], ["N", 0.8333, 0.5, 0.4771], ["N", 0.0, 0.8333, 0.4771], ["N", 1.0, 0.3333, 0.4771], ["Ga", 0.1667, 0.6667, 0.4351], ["Ga", 0.3333, 1.0, 0.4351], ["Ga", 0.1667, 0.1667, 0.4351], ["Ga", 0.3333, 0.5, 0.4351], ["Ga", 0.5, 0.8333, 0.4351], ["Ga", 0.5, 0.3333, 0.4351], ["Ga", 0.6667, 0.6667, 0.4351], ["Ga", 0.8333, 1.0, 0.4351], ["Ga", 0.6667, 0.1667, 0.4351], ["Ga", 0.8333, 0.5, 0.4351], ["Ga", 0.0, 0.8333, 0.4351], ["Ga", 1.0, 0.3333, 0.4351], ["N", 0.0, 0.5, 0.4214], ["N", 0.1667, 0.8333, 0.4214], ["N", 0.0, 0.0, 0.4214], ["N", 0.1667, 0.3333, 0.4214], ["N", 0.3333, 0.6667, 0.4214], ["N", 0.3333, 0.1667, 0.4214], ["N", 0.5, 0.5, 0.4214], ["N", 0.6667, 0.8333, 0.4214], ["N", 0.5, 0.0, 0.4214], ["N", 0.6667, 0.3333, 0.4214], ["N", 0.8333, 0.6667, 0.4214], ["N", 0.8333, 0.1667, 0.4214], ["Ga", 0.0, 0.5, 0.3793], ["Ga", 0.1667, 0.8333, 0.3793], ["Ga", 0.0, 0.0, 0.3793], ["Ga", 0.1667, 0.3333, 0.3793], ["Ga", 0.3333, 0.6667, 0.3793], ["Ga", 0.3333, 0.1667, 0.3793], ["Ga", 0.5, 0.5, 0.3793], ["Ga", 0.6667, 0.8333, 0.3793], ["Ga", 0.5, 0.0, 0.3793], ["Ga", 0.6667, 0.3333, 0.3793], ["Ga", 0.8333, 0.6667, 0.3793], ["Ga", 0.8333, 0.1667, 0.3793], ["N", 0.1667, 0.6667, 0.3656], ["N", 0.3333, 1.0, 0.3656], ["N", 0.1667, 0.1667, 0.3656], ["N", 0.3333, 0.5, 0.3656], ["N", 0.5, 0.8333, 0.3656], ["N", 0.5, 0.3333, 0.3656], ["N", 0.6667, 0.6667, 0.3656], ["N", 0.8333, 1.0, 0.3656], ["N", 0.6667, 0.1667, 0.3656], ["N", 0.8333, 0.5, 0.3656], ["N", 0.0, 0.8333, 0.3656], ["N", 1.0, 0.3333, 0.3656], ["H", 0.3333, 1.0, 0.3437], ["H", 0.1667, 0.1667, 0.3437], ["H", 0.3333, 0.5, 0.3437], ["H", 0.5, 0.8333, 0.3437], ["H", 0.6667, 0.6667, 0.3437], ["H", 0.6667, 0.1667, 0.3437], ["H", 0.8333, 0.5, 0.3437], ["H", 0.0, 0.8333, 0.3437], ["H", 1.0, 0.3333, 0.3437], ["Ga", 0.9979, 0.5033, 0.9989], ["Ga", 0.1623, 0.8345, 0.0046], ["Ga", 0.0023, 0.0048, 0.0011], ["Ga", 0.1661, 0.3322, 0.0032], ["Ga", 0.3307, 0.6576, 0.0017], ["Ga", 0.3336, 0.1691, 0.9985], ["Ga", 0.5042, 0.4971, 0.9994], ["Ga", 0.6704, 0.8413, 0.0004], ["Ga", 0.4873, 0.9868, 0.9961], ["Ga", 0.6631, 0.3275, 0.9985], ["Ga", 0.8326, 0.6681, 0.9992], ["Ga", 0.8384, 0.1711, 0.9997], ["N", 0.166, 0.6665, 0.0147], ["N", 0.3334, 0.0026, 0.0132], ["N", 0.169, 0.167, 0.0148], ["N", 0.3386, 0.4975, 0.0144], ["N", 0.4971, 0.8293, 0.0131], ["N", 0.5009, 0.3313, 0.0139], ["N", 0.6671, 0.6702, 0.0127], ["N", 0.8367, 0.0041, 0.0145], ["N", 0.6603, 0.1572, 0.0113], ["N", 0.8298, 0.499, 0.0123], ["N", 0.9951, 0.8339, 0.0151], ["N", 0.0002, 0.3394, 0.0146], ["Ga", 0.1661, 0.6655, 0.0562], ["Ga", 0.3352, 0.002, 0.0554], ["Ga", 0.1675, 0.1663, 0.0562], ["Ga", 0.335, 0.4999, 0.0561], ["Ga", 0.4999, 0.8337, 0.0553], ["Ga", 0.5001, 0.333, 0.0554], ["Ga", 0.6667, 0.6672, 0.0551], ["Ga", 0.8341, 0.0008, 0.0559], ["Ga", 0.6651, 0.1647, 0.0543], ["Ga", 0.8328, 0.4997, 0.0549], ["Ga", 0.9983, 0.8333, 0.0565], ["Ga", 0.9993, 0.3343, 0.056], ["N", 0.0, 0.5, 0.0695], ["N", 0.1667, 0.8333, 0.0695], ["N", 0.0, 0.0, 0.0695], ["N", 0.1667, 0.3333, 0.0695], ["N", 0.3333, 0.6667, 0.0695], ["N", 0.3333, 0.1667, 0.0695], ["N", 0.5, 0.5, 0.0695], ["N", 0.6667, 0.8333, 0.0695], ["N", 0.5, 0.0, 0.0695], ["N", 0.6667, 0.3333, 0.0695], ["N", 0.8333, 0.6667, 0.0695], ["N", 0.8333, 0.1667, 0.0695], ["Ga", 0.0, 0.5, 0.1115], ["Ga", 0.1667, 0.8333, 0.1115], ["Ga", 0.0, 0.0, 0.1115], ["Ga", 0.1667, 0.3333, 0.1115], ["Ga", 0.3333, 0.6667, 0.1115], ["Ga", 0.3333, 0.1667, 0.1115], ["Ga", 0.5, 0.5, 0.1115], ["Ga", 0.6667, 0.8333, 0.1115], ["Ga", 0.5, 0.0, 0.1115], ["Ga", 0.6667, 0.3333, 0.1115], ["Ga", 0.8333, 0.6667, 0.1115], ["Ga", 0.8333, 0.1667, 0.1115], ["N", 0.1667, 0.6667, 0.1253], ["N", 0.3333, 1.0, 0.1253], ["N", 0.1667, 0.1667, 0.1253], ["N", 0.3333, 0.5, 0.1253], ["N", 0.5, 0.8333, 0.1253], ["N", 0.5, 0.3333, 0.1253], ["N", 0.6667, 0.6667, 0.1253], ["N", 0.8333, 1.0, 0.1253], ["N", 0.6667, 0.1667, 0.1253], ["N", 0.8333, 0.5, 0.1253], ["N", 0.0, 0.8333, 0.1253], ["N", 1.0, 0.3333, 0.1253], ["Ga", 0.1667, 0.6667, 0.1673], ["Ga", 0.3333, 1.0, 0.1673], ["Ga", 0.1667, 0.1667, 0.1673], ["Ga", 0.3333, 0.5, 0.1673], ["Ga", 0.5, 0.8333, 0.1673], ["Ga", 0.5, 0.3333, 0.1673], ["Ga", 0.6667, 0.6667, 0.1673], ["Ga", 0.8333, 1.0, 0.1673], ["Ga", 0.6667, 0.1667, 0.1673], ["Ga", 0.8333, 0.5, 0.1673], ["Ga", 0.0, 0.8333, 0.1673], ["Ga", 1.0, 0.3333, 0.1673], ["N", 0.0, 0.5, 0.181], ["N", 0.1667, 0.8333, 0.181], ["N", 0.0, 0.0, 0.181], ["N", 0.1667, 0.3333, 0.181], ["N", 0.3333, 0.6667, 0.181], ["N", 0.3333, 0.1667, 0.181], ["N", 0.5, 0.5, 0.181], ["N", 0.6667, 0.8333, 0.181], ["N", 0.5, 0.0, 0.181], ["N", 0.6667, 0.3333, 0.181], ["N", 0.8333, 0.6667, 0.181], ["N", 0.8333, 0.1667, 0.181], ["Ga", 0.0, 0.5, 0.223], ["Ga", 0.1667, 0.8333, 0.223], ["Ga", 0.0, 0.0, 0.223], ["Ga", 0.1667, 0.3333, 0.223], ["Ga", 0.3333, 0.6667, 0.223], ["Ga", 0.3333, 0.1667, 0.223], ["Ga", 0.5, 0.5, 0.223], ["Ga", 0.6667, 0.8333, 0.223], ["Ga", 0.5, 0.0, 0.223], ["Ga", 0.6667, 0.3333, 0.223], ["Ga", 0.8333, 0.6667, 0.223], ["Ga", 0.8333, 0.1667, 0.223], ["N", 0.1667, 0.6667, 0.2368], ["N", 0.3333, 1.0, 0.2368], ["N", 0.1667, 0.1667, 0.2368], ["N", 0.3333, 0.5, 0.2368], ["N", 0.5, 0.8333, 0.2368], ["N", 0.5, 0.3333, 0.2368], ["N", 0.6667, 0.6667, 0.2368], ["N", 0.8333, 1.0, 0.2368], ["N", 0.6667, 0.1667, 0.2368], ["N", 0.8333, 0.5, 0.2368], ["N", 0.0, 0.8333, 0.2368], ["N", 1.0, 0.3333, 0.2368], ["H", 0.3333, 1.0, 0.2587], ["H", 0.1667, 0.1667, 0.2587], ["H", 0.3333, 0.5, 0.2587], ["H", 0.5, 0.8333, 0.2587], ["H", 0.6667, 0.6667, 0.2587], ["H", 0.6667, 0.1667, 0.2587], ["H", 0.8333, 0.5, 0.2587], ["H", 0.0, 0.8333, 0.2587], ["H", 1.0, 0.3333, 0.2587], ["O", 0.8288, 0.0717, 0.8451], ["O", 0.9501, 0.6326, 0.69], ["Y", 0.6614, 0.6876, 0.9354], ["O", 0.1333, 0.4448, 0.7735], ["O", 0.5004, 0.4734, 0.6386], ["Al", 0.6685, 0.6118, 0.8624], ["Y", 0.0951, 0.6216, 0.7811], ["O", 0.5344, 0.0346, 0.6408], ["O", 0.7442, 0.7822, 0.8471], ["Al", 0.159, 0.2998, 0.7083], ["O", 0.6534, 0.4766, 0.6899], ["O", 0.69, 0.8716, 0.9608], ["O", 0.66, 0.342, 0.6384], ["Al", 0.7164, 0.1406, 0.8294], ["O", 0.2601, 0.2511, 0.6841], ["O", 0.2897, 0.9948, 0.7881], ["Al", 0.8607, 0.4745, 0.8443], ["O", 0.137, 0.8137, 0.9648], ["O", 0.5368, 0.1674, 0.7527], ["O", 0.074, 0.9915, 0.838], ["O", 0.5539, 0.277, 0.9101], ["O", 0.0329, 0.0079, 0.9617], ["Y", 0.3566, 0.5379, 0.8236], ["Al", 0.4306, 0.9043, 0.8466], ["Y", 0.0098, 0.337, 0.8145], ["Al", 0.1668, 0.1716, 0.8509], ["O", 0.5401, 0.4955, 0.9603], ["Al", 0.6877, 0.2587, 0.9273], ["O", 0.0954, 0.1429, 0.8858], ["O", 0.0047, 0.2469, 0.6912], ["O", 0.9825, 0.72, 0.7622], ["O", 0.8674, 0.1771, 0.9615], ["O", 0.7999, 0.4594, 0.7398], ["Al", 0.2294, 0.002, 0.8221], ["O", 0.5162, 0.6821, 0.7957], ["O", 0.8538, 0.7029, 0.9594], ["O", 0.2066, 0.2438, 0.7388], ["O", 0.2473, 0.7673, 0.7514], ["O", 0.845, 0.3682, 0.9092], ["Al", 0.084, 0.6575, 0.6655], ["O", 0.3563, 0.4092, 0.787], ["O", 0.2789, 0.6213, 0.9626], ["O", 0.0213, 0.4991, 0.6456], ["O", 0.7979, 0.1918, 0.794], ["O", 0.484, 0.5292, 0.8594], ["Al", 0.1301, 0.4594, 0.948], ["O", 0.8065, 0.0709, 0.7396], ["Al", 0.4864, 0.3311, 0.9402], ["Al", 0.1819, 0.6895, 0.8516], ["Al", 0.8075, 0.4676, 0.7018], ["O", 0.5813, 0.9443, 0.8271], ["O", 0.2538, 0.8642, 0.8379], ["Al", 0.6656, 0.2076, 0.6585], ["O", 0.8169, 0.2015, 0.6408], ["O", 0.0356, 0.1821, 0.7874], ["Y", 0.9219, 0.2277, 0.8885], ["O", 0.7549, 0.6665, 0.8961], ["Al", 0.5141, 0.5393, 0.7694], ["O", 0.0237, 0.8384, 0.9123], ["Al", 0.7702, 0.0303, 0.941], ["Al", 0.6035, 0.599, 0.714], ["Al", 0.9637, 0.319, 0.6624], ["Al", 0.1557, 0.0926, 0.6639], ["Y", 0.6413, 0.0821, 0.7217], ["O", 0.123, 0.3999, 0.9122], ["O", 0.8518, 0.3085, 0.8509], ["Al", 0.5923, 0.8216, 0.7705], ["O", 0.3191, 0.9987, 0.7235], ["Y", 0.416, 0.2353, 0.7189], ["O", 0.1744, 0.5818, 0.8232], ["Al", 0.6517, 0.4849, 0.6526], ["Y", 0.3304, 0.4733, 0.6623], ["Y", 0.9282, 0.9078, 0.8792], ["Y", 0.1035, 0.8155, 0.7229], ["Al", 0.3796, 0.974, 0.759], ["O", 0.3236, 0.1709, 0.8415], ["O", 0.5151, 0.8883, 0.6913], ["O", 0.3394, 0.194, 0.9591], ["O", 0.8004, 0.6449, 0.6412], ["Y", 0.1691, 0.1987, 0.9321], ["O", 0.5392, 0.6555, 0.6855], ["O", 0.1315, 0.3375, 0.6406], ["O", 0.2942, 0.1035, 0.6426], ["O", 0.4186, 0.9107, 0.9586], ["Y", 0.3474, 0.5255, 0.8948], ["O", 0.2164, 0.7242, 0.9155], ["Al", 0.1886, 0.316, 0.7701], ["O", 0.5105, 0.9121, 0.7558], ["O", 0.0, 0.0055, 0.6427], ["Y", 0.6846, 0.3328, 0.7827], ["O", 0.1719, 0.3321, 0.8429], ["O", 0.0091, 0.6047, 0.8652], ["O", 0.5045, 0.7169, 0.913], ["O", 0.6737, 0.5421, 0.7791], ["O", 0.1622, 0.337, 0.9644], ["O", 0.8096, 0.3247, 0.6847], ["O", 0.0857, 0.9485, 0.6887], ["O", 0.7089, 0.4799, 0.8525], ["Y", 0.4641, 0.8907, 0.91], ["Y", 0.5224, 0.2525, 0.8631], ["Al", 0.5426, 0.7909, 0.664], ["O", 0.3867, 0.6871, 0.643], ["Al", 0.862, 0.092, 0.7742], ["O", 0.2194, 0.7399, 0.6915], ["O", 0.5384, 0.1634, 0.688], ["O", 0.4864, 0.0297, 0.8734], ["O", 0.6069, 0.2136, 0.8242], ["O", 0.6614, 0.0856, 0.9233], ["Al", 0.8086, 0.6197, 0.7529], ["Al", 0.014, 0.852, 0.949], ["Al", 0.7244, 0.9043, 0.8273], ["O", 0.1573, 0.8016, 0.642], ["O", 0.6392, 0.3118, 0.9594], ["O", 0.5478, 0.6886, 0.7435], ["O", 0.8971, 0.4785, 0.8071], ["O", 0.009, 0.5107, 0.9584], ["O", 0.7852, 0.706, 0.7222], ["O", 0.2582, 0.487, 0.7053], ["Al", 0.2521, 0.7613, 0.9518], ["O", 0.3738, 0.3675, 0.916], ["O", 0.5021, 0.4479, 0.7354], ["Y", 0.8679, 0.82, 0.6716], ["O", 0.8523, 0.0124, 0.9104], ["Y", 0.3556, 0.9596, 0.6711], ["Y", 0.3619, 0.7054, 0.7208], ["Y", 0.9711, 0.6035, 0.9132], ["O", 0.695, 0.8468, 0.644], ["O", 0.7554, 0.921, 0.7894], ["O", 0.3551, 0.7319, 0.8637]]}, "definitions": "The barrier for holes is the channel's valence edge less the insulator's, and that for electrons is the insulator's conduction edge less the channel's. By our own rule, the glass's valence edge passes over one filled level for every 20 anions, which in oxides usually puts it 0.2 to 0.7 eV under the highest, and with nitrogen can put it further. Its conduction edge passes over up to as many empty levels that are spread over fewer than ten atoms.", "run_times": ["r²SCAN and HSE06 on the channel's crystal (4 atoms): 11 s on 16 vCPUs (Intel Xeon).", "melt, quench and vibrations of the glass with PET-MAD, 6 runs (110 atoms): 780 to 2,327 s each on 4 vCPUs (AMD EPYC, Intel Xeon).", "r²SCAN relaxation of the glass in the DFT code, 6 runs (110 atoms): 88 to 298 s each on 16 vCPUs (AMD EPYC, Intel Xeon).", "levels of the glass in the DFT code, once with HSE06 and twice with dielectric-dependent PBE0, 6 runs (110 atoms): 151 to 569 s each on 16 vCPUs (AMD EPYC).", "melt and quench of the insulator on the channel with PET-MAD, 10 runs (297 atoms): 624 to 1,749 s each on 16 vCPUs (AMD EPYC, Intel Xeon).", "r²SCAN relaxation of the stack in the DFT code, 10 runs (387 atoms): 371 to 1,001 s each on 16 vCPUs (AMD EPYC, Intel Xeon)."]}